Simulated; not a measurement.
{"formula": "RbAuCl2", "space_group": "R-3m", "property": "refractive index and optical absorption", "method": {"name": "r²SCAN with spin–orbit coupling, by independent particles, with the shift that would give HSE06's gap without the coupling, and without excitons, local fields or phonons", "program": "dft", "known_error": "In our tests it missed 15 measured gaps of compounds of Tl, Pb or Bi by 0.4 eV on average, mostly too low, and eight refractive indices were 4% too high."}, "notes": ["Each transition is smeared by 0.1 eV, which limits how well an onset is placed.", "The onsets rest on HSE06's gap, which is too narrow in such halides, and leave out excitons, which lower a real edge and so take back part of that error. In our tests on five, that gap lay from 1.5 eV under the measured edge of absorption to 0.3 above it.", "The remaining notes are on the crystal's structure and ground state.", "In our tests on compounds of Rh, Ir, Pd, Pt or Au with oxygen or a halogen, the gap in r²SCAN+rVV10 was typically 30 to 50% narrower than HSE06's, which may itself be too wide.", "With spin–orbit coupling a gap in r²SCAN+rVV10 is usually too narrow, so it needn't be nearer the real one than the gap without."], "values": {"refractive_index_at_long_wavelengths": 1.58, "electronic_permittivity": 2.49, "refractive_index_at_589_nm": 1.6, "refractive_index_at_589_nm_by_polarisation": {"across c": 1.54, "along c": 1.71}, "birefringence_at_long_wavelengths": 0.162, "birefringence_at_589_nm": 0.172, "abbe_number": 37, "onset_of_direct_absorption_at_1_per_μm_eV": 5.42, "onset_above_band_gap_eV": 0.72, "onset_of_direct_absorption_at_10_per_μm_eV": 5.83, "direct_absorption_at_589_nm_per_μm": 0, "efficiency_of_an_ideal_solar_cell_0.5_μm_thick_by_direct_absorption_percent": 0.0}, "structure": {"cell": {"a": 5.136, "c": 21.629}, "sites": [["Rb", "3a", 0, 0, 0], ["Au", "3b", 0, 0, 0.5], ["Cl", "6c", 0, 0, 0.3952]], "relaxed_in": "r²SCAN+rVV10", "starting_structure": "a calculated one from the Alexandria database"}, "ground_state": {"method": "r²SCAN+rVV10", "program": "dft", "energy_above_hull_meV_per_atom": 136, "magnetic_order": "none"}, "notes_on_the_results": {"notes": ["Every transition is moved up by 1.04 eV, which without the coupling would make the least direct gap 5.36 eV, as in HSE06. The coupling narrows r²SCAN's least direct gap by 0.32 eV, to 3.99 eV, which the shift makes 5.03 eV. It narrows r²SCAN's band gap by 0.28 eV, and the same change turns the 4.99 eV in HSE06 into 4.71 eV.", "Direct absorption that is under 1 per μm, but can still matter in a thick piece, begins at the least direct gap of 5.03 eV.", "The polarisations' onsets lie close together: their spread, from where one reaches 1 per μm to where all do, is 0.07 eV.", "Up to 12 eV, the mean ε₂, smoothed by 0.1 eV, has a peak of 5.2 at 8.6 eV.", "Without the coupling, by the same functional and shift, absorption would reach 1 per μm at 5.59 eV, which is 0.60 eV above its band gap of 4.99 eV; the spread between polarisations would be 0.18 eV; the index at 589 nm would be 1.60; the Abbe number would be 37.7; a film's efficiency would be 0.0%."]}, "run_times": {"this_property": ["r²SCAN single point, 2 runs (4 atoms): 9 s (108 k-points) and 15 s (256 k-points) on 4 vCPUs (Intel Xeon).", "r²SCAN single point with band energies, 2 runs (4 atoms, 108 k-points): 11 s (bands at 17 k-points) and 14 s (bands at 50 k-points) on 4 vCPUs (Intel Xeon).", "HSE06 single point (4 atoms, 32 k-points): 11 s on 16 vCPUs (Intel Xeon).", "r²SCAN+SOC single point with band energies (4 atoms, 108 k-points, with a search for the band edges over many further k-points): 6 s on 16 vCPUs (Intel Xeon).", "r²SCAN+SOC single point with independent-particle optics (4 atoms, 108 k-points, 13,500-point k-mesh for the optics, 98 bands): 4.8 min on 16 vCPUs (Intel Xeon).", "r²SCAN single point with independent-particle optics (4 atoms, 108 k-points, 13,500-point k-mesh for the optics, 49 bands): 43 s on 16 vCPUs (Intel Xeon).", "r²SCAN single point with independent-particle optics (4 atoms, 108 k-points, 49 bands, k·p interpolation between the k-points): 26 s on 4 vCPUs (Intel Xeon).", "Together these used 98 vCPU-minutes."]}}